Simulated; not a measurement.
{"material": "amorphous Sb₁₄Se₆₄Te₁₃S₉", "nominal_atomic_percent": {"S": 9.0, "Sb": 14.0, "Se": 64.0, "Te": 13.0}, "how_its_cells_were_made": "A learned potential (a NEP) cooled 6 melts of about 100 atoms (starting temperature 1200 K) at 0.7 K/ps, under 0.3 GPa, and another, PET-MAD, annealed them. VASP, in r²SCAN+rVV10 without spin, then relaxed each glass's atoms and volume at 0 K. The melts were cooled under a load, which was chosen to bring six trial glasses near their measured densities. So fast a quench leaves more disorder than a real glass has, and the composition may really crystallise or unmix.", "cell": "Number 1 of 6. One cell's values scatter about the glass's.", "atoms_in_the_cell": {"S": 9, "Sb": 14, "Se": 64, "Te": 13}, "structure": {"method": "A learned potential's quench, last relaxed in r²SCAN+rVV10 by our DFT code.", "cubic_cell_side_angstrom": 14.584, "positions_angstrom": {"S": [[8.6, 6.18, 3.15], [13.27, 1.04, 1.04], [10.1, 3.0, 14.5], [5.78, 7.66, 1.33], [2.01, 7.14, 13.5], [13.8, 7.21, 10.28], [6.89, 2.12, 13.79], [7.26, 2.82, 3.51], [4.46, 4.37, 12.68]], "Sb": [[8.77, 4.34, 4.83], [3.24, 0.5, 8.22], [12.64, 3.3, 0.31], [1.07, 7.54, 8.71], [6.2, 10.52, 8.14], [6.72, 4.3, 11.34], [12.29, 9.15, 10.02], [10.8, 6.25, 2.03], [3.92, 6.77, 11.69], [3.69, 4.06, 8.35], [14.45, 0.22, 13.59], [10.84, 4.3, 11.73], [9.08, 1.08, 13.33], [7.46, 4.19, 0.48]], "Se": [[13.0, 10.0, 1.27], [8.57, 6.49, 7.33], [9.13, 10.66, 6.23], [1.6, 2.52, 8.32], [0.52, 5.76, 6.87], [1.42, 12.97, 0.14], [11.74, 8.38, 7.57], [2.8, 5.54, 6.33], [6.18, 13.03, 2.21], [12.9, 13.79, 6.53], [7.63, 9.3, 9.97], [11.35, 9.36, 14.29], [2.25, 2.1, 14.01], [14.54, 8.25, 1.19], [2.61, 6.7, 2.75], [13.07, 3.01, 12.31], [8.85, 8.69, 4.82], [9.63, 11.25, 2.31], [8.95, 12.44, 11.59], [4.91, 1.68, 10.39], [3.33, 9.2, 10.58], [2.11, 5.54, 10.14], [5.02, 1.91, 6.76], [3.49, 1.19, 1.2], [0.07, 10.95, 12.4], [6.49, 8.75, 4.56], [3.8, 9.97, 14.09], [0.78, 10.7, 3.94], [11.47, 10.46, 6.51], [6.47, 13.44, 5.99], [10.44, 7.95, 11.5], [13.03, 12.81, 3.14], [9.31, 1.66, 10.79], [5.68, 8.47, 13.9], [8.39, 13.92, 7.17], [6.21, 9.65, 2.43], [4.78, 4.58, 0.3], [8.96, 4.59, 8.78], [10.96, 3.01, 3.29], [12.6, 13.73, 10.41], [12.81, 1.03, 7.86], [4.15, 8.86, 8.41], [10.63, 2.15, 7.27], [2.21, 13.96, 6.02], [3.31, 8.19, 4.39], [1.02, 3.99, 0.48], [13.62, 0.07, 4.38], [9.6, 8.34, 0.9], [11.91, 7.48, 3.99], [6.74, 5.47, 6.22], [7.9, 5.82, 13.06], [3.37, 0.44, 11.66], [0.75, 5.41, 13.19], [0.84, 11.52, 10.25], [11.79, 6.49, 12.74], [11.29, 4.83, 9.17], [5.88, 6.3, 9.91], [1.99, 14.15, 2.07], [14.48, 4.48, 3.54], [5.2, 12.5, 9.36], [3.04, 10.36, 3.49], [5.44, 13.5, 13.52], [0.54, 10.55, 6.33], [9.33, 10.93, 9.82]], "Te": [[2.66, 11.68, 7.13], [9.81, 0.74, 5.39], [4.58, 11.48, 12.11], [3.82, 1.76, 4.49], [14.53, 7.15, 3.58], [10.88, 13.38, 1.76], [7.39, 12.28, 0.07], [0.75, 14.08, 10.42], [7.47, 14.37, 10.6], [12.57, 12.56, 12.66], [5.16, 4.03, 3.64], [12.65, 3.71, 5.05], [8.06, 12.7, 3.93]]}}, "density": {"method": "The volume that VASP's r²SCAN+rVV10 gave after the learned potential's quench.", "known_error": "It was about 4% under the measured density in 32 chalcogenide glasses and films.", "g_per_cm3": 4.66}, "thermal_conductivity": {"method": "Calculated by the harmonic theory of Allen and Feldman, in r²SCAN+rVV10 without spin, by our plane-wave PAW DFT code. That relaxed the cell's atoms again at its volume, to 0.003 eV/Å, and found its force constants by perturbation theory, at 300 eV and Γ. They were interpolated to 4×4×4 wavevectors. The long-ranged forces of the Born charges are left out in this cell, where the filled and empty levels at that k-point, which may be a defect's, lie within 0.5 eV, and the levels there are smeared by 0.05 eV. A mode's diffusivity sums its couplings to the others by the heat flux, and we gave that sum's delta function a Gaussian's standard deviation of 0.33 meV, which is four spacings of the lower half of the modes. The modes have Bose–Einstein statistics, and the structure is frozen at every temperature. Anharmonicity, the long free paths of sound waves, any electrons' heat and a film's interfaces are left out.", "known_error": "It usually reads low, and it failed its check on changes. For about 35 chalcogenide glasses and films at room temperature, it gave a median of about 0.75 of the measured value, and 0.6 to 1.15 for eight in ten. Most bulk selenides read about 0.7, as did Ge₂Sb₂Te₅, the best-measured film, while one laboratory's films and two Te-rich glasses mostly read high. It followed the changes among bulk Ge–Ga–Se glasses, but among like tellurides it did worse than assuming none. Other temperatures are unchecked, and many such glasses soften or crystallise below 600 K.", "at_300_k_w_per_m_k": 0.139, "along_x_y_and_z_at_300_k_w_per_m_k": [0.14, 0.136, 0.142], "by_temperature_w_per_m_k": {"100 K": 0.131, "150 K": 0.136, "200 K": 0.138, "250 K": 0.139, "300 K": 0.139, "400 K": 0.14, "500 K": 0.14, "600 K": 0.14}}, "run_times": ["r²SCAN+rVV10 relaxation, perturbation theory and Allen–Feldman sums in our DFT code (100 atoms): 1,017 s on 16 vCPUs (AMD EPYC)."]}